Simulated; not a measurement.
{"formula": "C20H28N4NiO14", "space_group": "P-1", "property": "relaxed structure and formation energy", "method": {"name": "r²SCAN+rVV10", "program": "dft", "known_error": "On molecular and organic crystals with hydrogen in our tests, none with a Hubbard U, it put 14 formation energies 0.1 eV per atom below their measured enthalpies, and made volumes 5% too small, on average. Its competing phases and elements may have used one too. Put on one zero, their energies agreed within 0.13 meV per atom in nine of ten, but about one magnetic run in fifty ended in another state."}, "notes": ["The hull is built from a list of measured and predicted phases of these elements, in the same method. Most of those were relaxed by a learned potential and then loosely by DFT, which in a few left the potential's cell as it was.", "In our tests the cohesive energies of 22 transition metals missed by 0.4 eV per atom on average, and a compound carries its elements' errors in proportion.", "The formation energy leaves out zero-point energy, which matters with so much hydrogen, and in our tests those of compounds rich in N–H bonds lay 0.06 to 0.19 eV per atom below their measured enthalpies.", "An organic compound can lie far above the hull and still keep, since its bonds change only over high barriers.", "The groups are judged by their atoms' distances, and leave out bonds to metals.", "A label such as N1 counts that element's sites, in the structure's order.", "The formation energy is relative to N₂ molecules, H₂ molecules, ferromagnetic fcc Ni, graphite and O₂ molecules.", "Our list of phases has no other structure of this formula, so none was compared.", "Without a U, the gap in r²SCAN+rVV10 of a compound with moments on an open d shell can be several times too narrow.", "r²SCAN+rVV10 can choose the wrong magnetic order, or give one to a crystal that really has none."], "caution": "Some of these results are doubtful; see the notes after them.", "values": {"formation_energy_eV_per_atom": -0.577, "energy_above_hull_meV_per_atom": 121, "cohesive_energy_eV_per_atom": 4.81, "band_gap_eV": 2.75, "gap_is_direct": false, "least_direct_gap_eV": 2.78, "density_g_per_cm3": 1.76, "volume_Å3_per_atom": 8.55, "magnetic_order": "ferromagnetic", "kind_of_order_is_decided_in_this_method": false, "net_moment_μB_per_formula_unit": 2.0, "covalent_groups_of_non_metals_per_formula_unit": {"C5H7N2": 2, "H2O": 6, "C10H2O8": 1}, "dimensions_of_bonding": 1, "is_polar": false, "nearest_neighbours_Å": {"H–O": 0.98, "N–H": 1.02, "H–C": 1.08, "C–O": 1.25, "N–C": 1.33, "C–C": 1.36, "Ni–O": 2.03}, "neighbours": {"N1": "1 H at 1.03 Å and 2 C at 1.35 Å (C–N–C 120°)", "N2": "2 H at 1.02 Å (120° apart) and 1 C at 1.33 Å", "H1, H5, H11, H12 and H13": "1 O at 0.98 to 0.99 Å, facing 1 O at 1.64 to 1.75 Å (O–H···O 162 to 175°)", "H2, H4, H6, H8 and H9": "1 C at 1.08 to 1.09 Å", "H3, H7 and H10": "1 N at 1.02 to 1.03 Å, facing 1 O at 1.82 to 1.99 Å (N–H···O 155 to 170°)", "H14": "1 O at 0.98 Å, facing 1 O at 1.88 Å (O–H···O 158°)", "Ni": "6 O (2 at 2.03, 2 at 2.06 and 2 at 2.07 Å) [NiO₆ octahedron, angles 85 to 95°]", "C1 and C3": "1 H at 1.08 Å, 1 N at 1.35 Å and 1 C at 1.36 Å (N–C–C 121 to 122°)", "C2, C5 and C7": "1 H at 1.08 to 1.09 Å and 2 C at 1.36 to 1.42 Å (C–C–C 120 to 121°)", "C4": "1 N at 1.33 Å and 2 C at 1.42 Å", "C6 and C9": "2 O at 1.25 to 1.27 Å (124 to 126° apart) and 1 C at 1.50 to 1.51 Å", "C8 and C10": "3 C at 1.39 to 1.51 Å", "O1 and O4": "2 H at 0.98 to 0.99 Å (102 to 106° apart) and 1 Ni at 2.06 to 2.07 Å", "O2": "1 C at 1.27 Å and 1 Ni at 2.03 Å (C–O–Ni 124°)", "O3, O6 and O7": "1 C at 1.25 to 1.26 Å", "O5": "2 H at 0.98 and 0.99 Å (102° apart)"}, "lowest_mixture_of_other_formulas": [{"formula": "(NH4)2CO3·H2O", "space_group": "Pnma", "share_of_atoms": 0.507, "formation_energy_eV_per_atom": -0.855, "structure_is_from": "OQMD"}, {"formula": "C", "share_of_atoms": 0.261}, {"formula": "H2O", "space_group": "R-3", "share_of_atoms": 0.157, "formation_energy_eV_per_atom": -1.067, "structure_is_from": "the Materials Project"}, {"formula": "NiCO3", "space_group": "R-3c", "share_of_atoms": 0.037, "formation_energy_eV_per_atom": -1.456, "structure_is_from": "the Materials Project"}, {"formula": "Ni(OH)2", "space_group": "P-3m1", "share_of_atoms": 0.037, "formation_energy_eV_per_atom": -1.128, "structure_is_from": "the Materials Project"}], "energy_above_that_mixture_meV_per_atom": 121}, "structure": {"cell": {"a": 7.003, "b": 9.157, "c": 10.55, "alpha": 114.84, "beta": 106.99, "gamma": 93.77}, "sites": [["N", "2i", 0.1223, 0.5096, 0.2277], ["N", "2i", 0.2655, 1.0039, 0.5168], ["H", "2i", 0.0625, 0.9101, 0.7702], ["H", "2i", 0.0653, 0.4629, 0.3895], ["H", "2i", 0.1057, 0.3868, 0.159], ["H", "2i", 0.1423, 0.7604, 0.5719], ["H", "2i", 0.1645, 0.1944, 0.2933], ["H", "2i", 0.185, 0.5714, 0.074], ["H", "2i", 0.2636, 0.0435, 0.6224], ["H", "2i", 0.2619, 0.8705, 0.2366], ["H", "2i", 0.2415, 0.3449, 0.746], ["H", "2i", 0.3202, 0.0853, 0.4869], ["H", "2i", 0.3238, 0.8775, 0.9841], ["H", "2i", 0.3932, 0.0482, 0.1203], ["H", "2i", 0.3906, 0.3598, 0.5244], ["H", "2i", 0.4824, 0.3074, 0.4007], ["Ni", "1a", 0, 0, 0], ["C", "2i", 0.1073, 0.5601, 0.3638], ["C", "2i", 0.147, 0.7237, 0.4612], ["C", "2i", 0.1763, 0.621, 0.1844], ["C", "2i", 0.2114, 0.8438, 0.4216], ["C", "2i", 0.2195, 0.786, 0.2762], ["C", "2i", 0.2383, 0.1914, 0.9108], ["C", "2i", 0.3565, 0.4127, 0.857], ["C", "2i", 0.3839, 0.3465, 0.9564], ["C", "2i", 0.4298, 0.6407, 0.7932], ["C", "2i", 0.4695, 0.5667, 0.8993], ["O", "2i", 0.0286, 0.1638, 0.2143], ["O", "2i", 0.1447, 0.1993, 0.9992], ["O", "2i", 0.2117, 0.0693, 0.7888], ["O", "2i", 0.2843, 0.948, 0.0692], ["O", "2i", 0.3877, 0.2624, 0.4345], ["O", "2i", 0.4069, 0.5509, 0.6591], ["O", "2i", 0.4204, 0.7905, 0.846]], "relaxed_in": "r²SCAN+rVV10", "before_relaxation": {"source": "a measured one from the Crystallography Open Database", "space_group": "P-1", "cell": {"a": 7.212, "b": 9.347, "c": 10.632, "alpha": 115.27, "beta": 105.66, "gamma": 95.58}, "sites": [["N", "2i", 0.1297, 0.5127, 0.2263], ["N", "2i", 0.2634, 0.9993, 0.5147], ["H", "2i", 0.0473, 0.9, 0.7706], ["H", "2i", 0.0752, 0.4832, 0.3869], ["H", "2i", 0.1061, 0.4104, 0.1664], ["H", "2i", 0.1372, 0.7532, 0.5498], ["H", "2i", 0.1453, 0.1875, 0.2806], ["H", "2i", 0.1917, 0.5875, 0.0913], ["H", "2i", 0.2568, 0.0319, 0.6019], ["H", "2i", 0.2572, 0.8589, 0.2446], ["H", "2i", 0.2588, 0.3565, 0.7671], ["H", "2i", 0.3026, 0.0692, 0.4891], ["H", "2i", 0.3058, 0.8849, 0.9937], ["H", "2i", 0.3661, 0.0402, 0.1104], ["H", "2i", 0.3886, 0.3441, 0.5134], ["H", "2i", 0.4665, 0.2933, 0.4016], ["Ni", "1a", 0, 0, 0], ["C", "2i", 0.1134, 0.5612, 0.3604], ["C", "2i", 0.1516, 0.7218, 0.458], ["C", "2i", 0.1826, 0.6232, 0.185], ["C", "2i", 0.2133, 0.8413, 0.42], ["C", "2i", 0.2229, 0.7847, 0.2762], ["C", "2i", 0.237, 0.1936, 0.9119], ["C", "2i", 0.3555, 0.4148, 0.8609], ["C", "2i", 0.3818, 0.3489, 0.9578], ["C", "2i", 0.4305, 0.6378, 0.7958], ["C", "2i", 0.4707, 0.566, 0.9014], ["O", "2i", 0.0313, 0.1604, 0.2151], ["O", "2i", 0.1449, 0.2, 0.9995], ["O", "2i", 0.212, 0.0737, 0.7913], ["O", "2i", 0.276, 0.9521, 0.0652], ["O", "2i", 0.3846, 0.2622, 0.4349], ["O", "2i", 0.4053, 0.5479, 0.6639], ["O", "2i", 0.424, 0.7842, 0.8488]]}}, "measured": ["Measured at an unlisted temperature: a = 7.212 Å, b = 9.347 Å, c = 10.632 Å, α = 115.27°, β = 105.66° and γ = 95.58° (Rotondo et al., Acta Crystallographica E, 2009; COD 2223520). The relaxed volume is 5.3% smaller. In the measured cell, the relaxed fractional coordinates put every atom but H within 0.09 Å of its measured place, and every H within 0.22 Å. A measured place of H is often rough, above all where it was found with X-rays, which hardly see H and put it too near the atom that it is bonded to."], "notes_on_the_results": {"notes": ["DFT reaches this structure both by itself and after a learned potential has taken the relaxation's first steps. No distortion of lower symmetry was looked for, except any that an order of spins or orbitals brings, so the crystal may be unstable against one.", "Another state ties with parallel spins, which are shown by convention.", "Its volume ends 5% smaller than in the measured structure from which it began. The calculation leaves out thermal and zero-point expansion.", "The strongest bonds, judged by their lengths, form chains and separate C₅H₇N₂ and H₂O groups, and the shortest contact between those is H–O at 1.67 Å. Between atoms other than H it is O–O at 2.66 Å.", "The magnetic order is undecided, since the lowest states are too close to rank with confidence. The spins lie 7.0 Å or more apart and hardly couple, so they would be paramagnetic at all but the lowest temperatures.", "The gap depends on the order: in r²SCAN+rVV10 and on the same k-points, another state, with opposed spins and no net moment, has a gap that is 0.08 eV wider.", "The band gap runs from the top of the valence bands at Γ in the majority spin to the bottom of the conduction bands at the zone-boundary point k = (0.5, 0, −0.5) in the other. The least direct gap within one spin lies at the zone-boundary point k = (0.5, 0.5, −0.5). Here k is in the reciprocal axes of the conventional cell."]}, "run_times": {"relaxation_and_ground_state": ["The learned potential PET-OMat, first guess at the structure, which DFT may not use (67 atoms): 29 s on 4 vCPUs (AMD EPYC).", "r²SCAN+rVV10 single point, 16 runs: from 8 s (67 atoms, 12 k-points, light settings) to 20 s (134 atoms, 9 k-points, spin-polarised, light settings) on 16 vCPUs (AMD EPYC), summing to 3.9 min.", "r²SCAN+rVV10 relaxation, 6 runs (spin-polarised): from 27 s (67 atoms, 24 k-points, 2 steps) to 1.9 min (134 atoms, 48 k-points, 2 steps) on 16 vCPUs (AMD EPYC), summing to 6.0 min.", "r²SCAN+rVV10 single point with band energies, 4 runs (67 atoms, 96 k-points, spin-polarised): from 67 s (bands at 30 k-points) to 93 s (bands at 78 k-points) on 16 vCPUs (AMD EPYC), summing to 5.5 min.", "Together these used 4.1 vCPU-hours."]}}